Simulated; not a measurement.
{"formula": "Li3TaO4", "space_group": "Pmn2_1", "property": "surface energy and band edges", "of": {"face": "(2 3 0)", "termination": "LiO (out of Li3TaO4), with Li2TaO3 (out of Li3TaO4) at 1.62 Å and Li3TaO4 at 3.24 Å beneath it as cut"}, "method": {"name": "r²SCAN on a slab, with HSE06 for the band edges that are marked so", "program": "dft", "known_error": "In our tests on ten faces, ionisation energies were on average 0.4 eV off in HSE06 and 0.8 in r²SCAN, and up to 1.1 and 1.7 too low (MgO), and seven faces' affinities 0.3 and 0.4 eV off on average, and up to 0.9 and 1.2; the surface energy is untested."}, "notes": ["The band edges are the crystal's own, and leave out the face's states in the gap.", "The cut isn't flat, but goes round some atoms.", "The cut breaks 14.5 Li–O (1.95 to 1.97 Å) bonds per nm², for the two new faces together.", "The slab is bare and stoichiometric. A learned potential (PET-OMat) chose its cut and starting positions, from which r²SCAN relaxed it, with its middle held. A reconstruction may have been missed.", "The values leave out spin–orbit coupling.", "The remaining notes are on the crystal's structure and ground state.", "In a wide-gap oxide of Ti, V, Nb, Ta, Mo or W, the gap in r²SCAN is typically 0 to 15% below the measured edge of absorption, by our tests."], "caution": "Some of these results are doubtful; see the notes after them.", "values": {"surface_energy_J_per_m2": 0.57, "ionisation_energy_eV": 6.78, "electron_affinity_eV": 0.74, "ionisation_energy_hse06_eV": 7.58, "electron_affinity_hse06_eV": 0.55, "gap_at_face_eV": 5.72, "filled_surface_states_above_valence_top_eV": 0.13, "empty_surface_states_below_conduction_bottom_eV": 0.19, "tensile_surface_stress_averaged_over_directions_N_per_m": -0.2, "outer_atoms_move_out_from_slab_middle_A": {"O": -0.02, "Li": -0.12}}, "structure": {"cell": {"a": 6.51, "b": 5.605, "c": 4.895}, "sites": [["Li", "2a", 0, 0.187, 0], ["Li", "4b", 0.2456, 0.3397, 0.4984], ["Ta", "2a", 0, 0.8366, 0.5053], ["O", "2a", 0, 0.1542, 0.3977], ["O", "2a", 0, 0.8344, 0.8848], ["O", "4b", 0.2355, 0.6758, 0.3968]], "relaxed_in": "r²SCAN", "starting_structure": "a calculated one from the Alexandria database", "slab": {"atoms": 176, "thickness_A": 17.8, "surface_cell": {"a": 4.9, "b": 22.52, "gamma": 90.0}}}, "ground_state": {"method": "r²SCAN", "program": "dft", "energy_above_hull_meV_per_atom": 42, "magnetic_order": "none"}, "notes_on_the_results": {"notes": ["The lowest of the face's empty states lies only 0.93 eV under the vacuum level, and so may reach well outside the face.", "The gap is wider than any in our tests, so the band edges may be off by more than in those.", "The remaining notes are on the crystal's structure and ground state.", "The crystal lies 42 meV per atom above another structure of this formula, a measured one (COD 2202041) in space group C2/c."]}, "run_times": {"this_property": ["The learned potential PET-OMat, first guess at the structure, which DFT may not use (16 atoms): 14 s on 4 vCPUs (AMD EPYC).", "The learned potential PET-OMat, screening and relaxations of candidate slabs, 3 runs (at most 128 atoms): from 85 s (1 face) to 5.3 min (13 faces) on 16 vCPUs (Intel Xeon), summing to 8.7 min.", "r²SCAN relaxation in a fixed cell, 6 runs (cell with vacuum): from 10 s (32 atoms, 12 k-points, 5 steps) to 59 s (112 atoms, 4 k-points, 5 steps) on 16 vCPUs, summing to 2.8 min.", "r²SCAN single point, 6 runs: from 7 s (16 atoms, 75 k-points) to 22 s (32 atoms, 20 k-points, cell with vacuum) on 4 vCPUs (AMD EPYC), summing to 75 s.", "r²SCAN single point, 6 runs (cell with vacuum): from 13 s (48 atoms, 15 k-points) to 76 s (176 atoms, 5 k-points) on 16 vCPUs, summing to 2.9 min.", "r²SCAN single point with band energies, 3 runs (cell with vacuum): from 19 s (48 atoms, 20 k-points, bands at 22 k-points) to 2.6 min (176 atoms, 5 k-points, bands at 13 k-points) on 16 vCPUs (AMD EPYC), summing to 4.2 min.", "r²SCAN single point with band energies, 2 runs (16 atoms, bands at 1 k-point): 7 s (36 k-points) and 8 s (54 k-points) on 4 vCPUs (AMD EPYC).", "HSE06 single point with band energies (16 atoms, 36 k-points, bands at 3 k-points): 15 s on 16 vCPUs (AMD EPYC).", "HSE06 single point, 3 runs (cell with vacuum): from 22 s (32 atoms, 6 k-points) to 2.5 min (112 atoms, 3 k-points) on 16 vCPUs (AMD EPYC), summing to 3.7 min.", "Together these used 6.1 vCPU-hours.", "These runs were for 3 cuts of its faces together."]}}